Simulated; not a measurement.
{"formula": "TlS", "space_group": "R-3m", "property": "plasma frequency and Fermi velocity", "method": {"name": "r²SCAN+rVV10", "program": "The DFT code and BoltzTraP2 26.3.1", "known_error": "In our tests on 28 metals, its plasma frequencies missed the measured ones by 13% in the median and were mostly too high, most of all in the magnets Fe and FeSn, at 1.7 and 2.6 times the measured."}, "notes": ["BoltzTraP2 interpolated the bands from 598 irreducible k-points. The sums over the Fermi surface are at 300 K, without spin–orbit coupling. The plasma frequency is Drude's, unscreened. All electrons are taken to have one mean free path λ, which isn't calculated. Correlations that make electrons heavier are left out."], "caution": "Some of these results are doubtful; see the notes after them.", "values": {"plasma_frequency_eV": 1.17, "rms_fermi_velocity_1e5_m_per_s": 4.32, "resistivity_times_mean_free_path_1e-16_ohm_m2": 167, "lowest_plasma_frequency_eV": 0.85, "highest_plasma_frequency_eV": 1.63, "resistivity_times_mean_free_path_along_best_axis_1e-16_ohm_m2": 89.6, "resistivity_times_mean_free_path_along_worst_axis_1e-16_ohm_m2": 294}, "structure": {"cell": {"a": 3.974, "c": 21.677}, "sites": [["Tl", "3a", 0, 0, 0], ["Tl", "3b", 0, 0, 0.5], ["S", "6c", 0, 0, 0.2359]], "relaxed_in": "r²SCAN+rVV10", "starting_structure": "a calculated one from the Materials Project"}, "ground_state": {"method": "r²SCAN+rVV10", "program": "dft", "energy_above_hull_meV_per_atom": 3, "magnetic_order": "none"}, "notes_on_the_results": {"notes": ["The plasma frequency is 0.85 eV in the ab plane and 1.63 along c, with a root mean square of 1.17. On their own k-mesh, these sums have 0.070 states per eV and atom at the Fermi level.", "The resistivity times λ is 294 × 10⁻¹⁶ Ω m² in the ab plane and 89.6 along c, with a harmonic mean of 167.", "In this method it has few carriers, whose number rests on a slight overlap of the bands, so these figures are only rough."]}, "run_times": {"this_property": ["r²SCAN+rVV10 single point with band energies, 4 runs (4 atoms, 500 k-points): from 7 s (bands at 98 k-points) to 12 s (bands at 320 k-points) on 4 vCPUs (AMD EPYC), summing to 38 s.", "r²SCAN+rVV10 single point with band energies (4 atoms, 500 k-points, bands at 598 k-points): 7 s on 16 vCPUs (AMD EPYC).", "BoltzTraP2, band interpolation and Boltzmann transport, 3 runs (4 atoms, 2 bands): from 3 s (98 irreducible k-points) to 4 s (598 irreducible k-points) on 4 vCPUs (Intel Xeon), summing to 11 s.", "Together these used 5.1 vCPU-minutes."]}}